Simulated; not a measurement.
{"formula": "Sr2ZnMoN4", "space_group": "Pmmn", "property": "relaxed structure and formation energy", "method": {"name": "r²SCAN", "program": "dft", "known_error": "On compounds other than oxides and halides in our tests, it missed measured formation enthalpies by 0.06 eV per atom and volumes by 1.6% on average. Its competing phases and elements may have used any of our builds. Put on one zero, their energies agreed within 0.13 meV per atom in nine of ten, but about one magnetic run in fifty ended in another state."}, "notes": ["A learned potential took the relaxation's first steps, and DFT finished it. No distortion of lower symmetry was looked for, except any that an order of spins or orbitals brings, so the crystal may be unstable against one.", "The hull is built from a list of measured and predicted phases of these elements, in the same method. Most of those were relaxed by a learned potential and then loosely by DFT, which in a few left the potential's cell as it was.", "In our tests the cohesive energies of 22 transition metals missed by 0.4 eV per atom on average, and a compound carries its elements' errors in proportion.", "A label such as N1 counts that element's sites, in the structure's order.", "The formation energy is relative to fcc Sr (ferromagnetic in r²SCAN, unlike the real metal; the moments lower that metal by about 8 meV per Sr atom), hcp Zn, bcc Mo and N₂ molecules.", "Our list of phases has no other structure of this formula, so none was compared.", "The gap in r²SCAN is typically 20 to 30% too narrow, by our tests."], "caution": "Some of these results are doubtful; see the notes after them.", "structure": {"origin_choice": 2, "cell": {"a": 5.843, "b": 6.991, "c": 6.164}, "sites": [["Sr", "4e", 0.25, 0.0002, 0.2409], ["Zn", "2a", 0.25, 0.25, 0.7851], ["Mo", "2b", 0.25, 0.75, 0.8017], ["N", "4e", 0.25, 0.5183, 0.6475], ["N", "4f", 0.5026, 0.25, 0.0133]], "relaxed_in": "r²SCAN", "before_relaxation": {"source": "a calculated one from the Alexandria database", "space_group": "Pmmn", "origin_choice": 2, "cell": {"a": 5.894, "b": 7.069, "c": 6.2}, "sites": [["Sr", "4e", 0.25, 0.0009, 0.2391], ["Zn", "2a", 0.25, 0.25, 0.7821], ["Mo", "2b", 0.25, 0.75, 0.8002], ["N", "4e", 0.25, 0.5188, 0.6446], ["N", "4f", 0.5022, 0.25, 0.0135]]}}, "values": {"formation_energy_eV_per_atom": -0.848, "energy_above_hull_meV_per_atom": 21, "cohesive_energy_eV_per_atom": 4.58, "band_gap_eV": 1.71, "gap_is_direct": false, "least_direct_gap_eV": 1.72, "density_g_per_cm3": 5.18, "volume_Å3_per_atom": 15.74, "magnetic_order": "none", "dimensions_of_bonding": 3, "is_polar": false, "nearest_neighbours_Å": {"Mo–N": 1.84, "Zn–N": 2.04, "Sr–N": 2.51}, "neighbours": {"Sr": "7 N at 2.51 to 3.00 Å", "Zn": "4 N (2 at 2.04 and 2 at 2.06 Å) [ZnN₄, with angles of 93, 107 and 131°]", "Mo": "4 N (2 at 1.84 and 2 at 1.88 Å) [MoN₄ tetrahedron, angles 103 to 119°]", "N1": "1 Mo at 1.88 Å, 1 Zn at 2.06 Å (Mo–N–Zn 125°) and 3 Sr (1 at 2.51 and 2 at 3.00 Å)", "N2": "1 Mo at 1.84 Å, 1 Zn at 2.04 Å (Mo–N–Zn 175°) and 4 Sr (2 at 2.68 and 2 at 2.76 Å)"}, "shortest_distances_of_other_pairs_Å": {"Sr–Mo": 3.22, "Sr–Zn": 3.31, "Sr–Sr": 3.49, "Zn–Mo": 3.5}, "lowest_mixture_of_other_formulas": [{"formula": "Sr3MoN4", "space_group": "C2/c", "share_of_atoms": 0.667, "formation_energy_eV_per_atom": -1.124, "structure_is_from": "the Materials Project"}, {"formula": "Zn3MoN4", "space_group": "Pmn2_1", "share_of_atoms": 0.333, "formation_energy_eV_per_atom": -0.358, "structure_is_from": "the Materials Project"}], "energy_above_that_mixture_meV_per_atom": 21}, "notes_on_the_results": {"notes": ["In a separate calculation of its elastic constants at 0 K, a strain lowered the structure's energy, so it came out mechanically unstable. These values are for it undistorted.", "Through its 7 N, Sr shares edges with 6 Sr, 3 Zn and 3 Mo, and corners with 6 Sr, 1 Zn and 1 Mo. Through its 4 N, Zn shares edges with 6 Sr, and corners with 2 Sr and 4 Mo. Through its 4 N, Mo shares edges with 6 Sr, and corners with 2 Sr and 4 Zn.", "No moments survive from a start with parallel spins.", "The band gap is indirect, from a point near k = (0, 0.22, 0.49) to the zone-boundary point k = (0, 0, 0.5). At their nearest, the two edges' k-points lie 0.20 Å⁻¹ apart. The least direct gap lies at the zone-boundary point k = (0, 0, 0.5). Here k is in the reciprocal axes of the conventional cell."]}, "run_times": {"relaxation_and_ground_state": ["The learned potential PET-MAD, first guess at the structure, which DFT may not use (16 atoms): 12 s on 4 vCPUs (AMD EPYC).", "r²SCAN single point, 2 runs (16 atoms): 18 s (36 k-points, spin-polarised) and 28 s (160 k-points) on 4 vCPUs (AMD EPYC).", "r²SCAN relaxation (16 atoms, 36 k-points, 6 steps): 15 s on 4 vCPUs (AMD EPYC).", "r²SCAN single point with band energies (16 atoms, 36 k-points, bands at 72 k-points): 10 s on 16 vCPUs (AMD EPYC).", "r²SCAN single point with band energies, 2 runs (16 atoms, 36 k-points): 11 s (bands at 10 k-points) and 19 s (bands at 28 k-points) on 4 vCPUs (AMD EPYC).", "Together these used 9.5 vCPU-minutes."]}}